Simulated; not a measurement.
{"formula": "CrTaO4", "space_group": "C2/m", "property": "band gap", "method": {"name": "HSE06, without phonons or spin–orbit coupling, but for the values that name the coupling", "program": "dft", "known_error": "In our tests on 44 magnetic insulators of 3d metals, HSE06 missed the measured gap, mostly an edge of absorption, by 0.7 eV on average, and was usually too wide."}, "notes": ["Whether the gap is direct is judged in the zone of the magnetic cell, which is twice as large as the crystal's primitive cell and folds its bands.", "Excitations within a partly filled d shell can absorb light far below this gap.", "That is with the moments along c, and is only an estimate, since a magnet's band edges may be other states in the two methods.", "The remaining notes are on the crystal's structure and ground state.", "r²SCAN+U can choose the wrong magnetic order, or give one to a crystal that really has none."], "caution": "The crystal's structure or ground state is in some doubt; see the notes after the results.", "structure": {"cell": {"a": 12.336, "b": 3.877, "c": 6.581, "beta": 107.75}, "sites": [["Cr", "4i", 0.2034, 0, 0.3179], ["Ta", "4i", 0.1053, 0, 0.7269], ["O", "4i", 0.0552, 0, 0.3656], ["O", "4i", 0.1423, 0, 0.0137], ["O", "4i", 0.2602, 0, 0.6445], ["O", "4i", 0.364, 0, 0.301]], "relaxed_in": "r²SCAN+U (U = 1 eV on Cr)", "starting_structure": "a calculated one from the Alexandria database"}, "values": {"band_gap_eV": 4.06, "gap_type": "direct", "least_direct_gap_eV": 4.06, "band_gap_with_spin_orbit_eV": 4.06, "sizes_of_the_largest_moments_within_atomic_spheres_μB": {"Cr": 2.4}}, "measured": ["Measured on CrTaO4 (alloy, P42/mnm): band gap 2.82 eV (UV-vis diffuse reflectance)."], "ground_state": {"method": "r²SCAN+U", "program": "dft", "energy_above_hull_meV_per_atom": 16, "band_gap_eV": 2.61, "band_gap_with_spin_orbit_eV": 2.61, "magnetic_order": "antiferromagnetic"}, "notes_on_the_results": {"notes": ["Spin–orbit coupling doesn't change the gap in r²SCAN+U on this structure, and so is taken not to change HSE06's.", "The remaining notes are on the crystal's structure and ground state.", "The crystal lies 16 meV per atom above another structure of this formula, one from the Materials Project in space group I4_1md."]}, "run_times": {"this_property": ["HSE06 single point with band energies (24 atoms, 36 k-points, bands at 4 k-points, spin-polarised): 48 s on 16 vCPUs (AMD EPYC)."]}}